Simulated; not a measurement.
{"formula": "Bi6NpO12", "space_group": "R-3", "property": "magnetic ordering temperature, exchange couplings and magnons", "method": {"name": "r²SCAN+U (U = 1 eV on Np) fit to collinear orders' energies, with a classical Monte Carlo", "program": "The DFT code and UppASD 6.0.2", "known_error": "Our tests had too few crystals with such spins to give its error."}, "notes": ["These values belong to the calculated collinear order, which may well not be the real one, and another order would have others.", "The couplings are from the energies of collinear orders, with the relaxed crystal held. 6 runs were made, in cells of up to 38 atoms. The k-meshes have 18 to 27 points.", "The Curie–Weiss temperature is much rougher than an ordering temperature, and can have the wrong sign where couplings compete.", "With the same couplings, quantum spins S would have mean-field and Curie–Weiss temperatures (S + 1)/S times as large as these classical ones.", "With a U the couplings and magnons may still be too strong. Classical spins order too low, which can hide that in the temperature.", "The remaining notes are on the crystal's structure and ground state.", "The ground state's moments on neptunium are the spins alone, without the orbital moments that spin–orbit coupling brings. The real moments on neptunium, and their order, may be quite different, or they may vanish.", "With spin–orbit coupling a gap in r²SCAN+U is usually too narrow, so it needn't be nearer the real one than the gap without.", "r²SCAN+U can choose the wrong magnetic order, or give one to a crystal that really has none."], "caution": "Some of these results are doubtful; see the notes after them.", "values": {"curie_temperature_K": null}, "structure": {"cell": {"a": 10.582, "c": 9.567}, "sites": [["Bi", "18f", 0.0444, 0.2345, 0.6563], ["Np", "3a", 0, 0, 0], ["O", "18f", 0.0389, 0.1773, 0.8779], ["O", "18f", 0.0376, 0.1961, 0.385]], "relaxed_in": "r²SCAN+U (U = 1 eV on Np)", "starting_structure": "a calculated one from the Alexandria database"}, "ground_state": {"method": "r²SCAN+U", "program": "dft", "energy_above_hull_meV_per_atom": 0, "magnetic_order": "ferromagnetic", "kind_of_order_is_decided_in_this_method": false}, "notes_on_the_results": {"notes": ["The fit is too poor for any of the figures below to be given as a value. Such a misfit comes from couplings of more than two spins, from orbitals that are filled differently in different orders, or from longer couplings than could be fitted.", "They are fitted to E = −Σ J e·e over pairs of unit vectors, so a positive J favours parallel spins. There are 2 couplings, out to 8.8 Å, which take in those of longer bonds. Of the couplings, 1 is too small to tell from none, and taken as none. The fit misses the energies by 0.02 meV per spin, where those energies span 0.16 meV per spin. The spins are Np 1.0 μB, by the orders' net moments. Spin–orbit coupling is left out, and the functional describes the f moments of Np badly, so what follows may be far from the truth.", "The chief couplings in meV, each with the first atom's number of such neighbours: Np–Np +0.02 (6 at 6.89 Å).", "All of one atom's couplings add up to: Np +0.14 meV.", "In the model this order is stable against every small turn, so no spiral, canting or other order lies lower.", "In a classical Monte Carlo (UppASD) it orders at 0.40 K, against 0.56 K in mean field. The Curie–Weiss temperature is +0.56 K for these classical spins.", "Magnons, by UppASD's linear spin-wave theory without anisotropy: their band is 0.58 meV wide, and the stiffness D of ħω = Dq² is 2.2 meV Å², the geometric mean of three principal values that run from 1.5 to 2.7. That is an exchange stiffness A of 0.00 pJ/m.", "The remaining notes are on the crystal's structure and ground state.", "The magnetic order is undecided, since the lowest states are too close to rank with confidence."]}, "run_times": {"this_property": ["r²SCAN+U single point, 6 runs (38 atoms, spin-polarised): from 25 s (3×3×3 k-mesh) to 83 s (18 k-points) on 16 vCPUs, summing to 5.0 min.", "UppASD, classical Heisenberg Monte Carlo temperature scan with the model's ground state and spin waves (1 spin and 3 couplings per cell, supercells of some thousands of spins): 22 s on 16 vCPUs (AMD EPYC).", "Together these used 85 vCPU-minutes."]}}